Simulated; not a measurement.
{"formula": "Y3MgAlS7", "space_group": "P6_3", "property": "Seebeck coefficient against doping and temperature", "of": {"carriers": "electrons"}, "method": {"name": "Boltzmann equation at a constant relaxation time, on r²SCAN's bands with spin–orbit coupling", "program": "The DFT code and BoltzTraP2 26.3.1", "known_error": "In our only tests with gaps over 1 eV in r²SCAN, on three oxides and TiCoSb, whose gaps reach 2.2 eV, it fell short of all 14 measured coefficients, typically by a third. Our checks add no k-points between the lines that a note describes, so a value can occasionally be off by several times what they show, above all where many bands cross near an edge, as in a supercell."}, "notes": ["Each mass is that of one parabolic band with as many electrons and the same conductivity or Seebeck coefficient.", "The values without an axis are for grains of all orientations side by side.", "While one sign of carrier conducts, the coefficient depends on how the relaxation time changes with energy, and not on its length. The second set of values has scattering in proportion to the density of states, which in doped crystals missed measurements by more, nearly always falling short, and sometimes had the wrong sign.", "The highest power factor is sought among the dopings of 10¹⁷ to 10²¹ per cm³ that give the coefficient the carriers' own sign, and leave the Fermi level within 0.5 eV of the gap.", "Doping only moves the Fermi level in the static crystal's bands, which is crude at 10²¹ per cm³. Phonon drag and polarons are left out, and whether the crystal can be so doped or so heated isn't calculated.", "The remaining notes are on the crystal's structure and ground state.", "The gap in r²SCAN is typically 20 to 30% too narrow, by our tests."], "values": {"net_doping_per_cm3": [1e+18, 1e+19, 1e+20, 1e+21], "seebeck_coefficient_microvolt_per_K": {"300 K": [-648, -450, -257, -79], "600 K": [-713, -515, -317, -120], "900 K": [-749, -550, -352, -155]}, "seebeck_coefficient_with_scattering_by_density_of_states_microvolt_per_K": {"300 K": [-586, -389, -205, -64], "600 K": [-679, -481, -284, -95], "900 K": [-719, -521, -323, -127]}, "seebeck_coefficient_by_axis_microvolt_per_K": {"a": {"300 K": [-632, -433, -237, -49], "600 K": [-695, -496, -298, -108], "900 K": [-741, -543, -345, -156]}, "c": {"300 K": [-660, -462, -271, -93], "600 K": [-724, -525, -327, -125], "900 K": [-753, -554, -356, -155]}}, "conductivity_over_relaxation_time_1e18_per_ohm_m_s": {"300 K": [0.016, 0.16, 1.5, 12], "600 K": [0.012, 0.12, 1.1, 9.5], "900 K": [0.0088, 0.088, 0.86, 7.3]}, "conductivity_over_relaxation_time_by_axis_1e18_per_ohm_m_s": {"a": {"300 K": [0.01, 0.099, 0.95, 6.0], "600 K": [0.0063, 0.063, 0.61, 4.5], "900 K": [0.0045, 0.045, 0.44, 3.5]}, "c": {"300 K": [0.027, 0.27, 2.6, 25], "600 K": [0.022, 0.22, 2.2, 20], "900 K": [0.017, 0.17, 1.7, 15]}}, "fermi_level_above_the_conduction_band_bottom_eV": {"300 K": [-0.13, -0.07, -0.01, 0.09], "600 K": [-0.32, -0.2, -0.08, 0.07], "900 K": [-0.53, -0.35, -0.17, 0.03]}, "conductivity_mass_in_electron_masses": {"300 K": [1.8, 1.8, 1.9, 2.3], "600 K": [2.4, 2.4, 2.5, 3.0], "900 K": [3.2, 3.2, 3.3, 3.8]}, "seebeck_mass_in_electron_masses": {"300 K": [3.3, 3.3, 3.3, 2.7], "600 K": [2.7, 2.7, 2.7, 2.2], "900 K": [2.4, 2.4, 2.4, 2.1]}, "highest_power_factor_over_relaxation_time_1e10_W_per_m_K2_s": {"300 K": 12, "600 K": 17, "900 K": 19}, "doping_at_that_power_factor_per_cm3": {"300 K": 3e+20, "600 K": 4e+20, "900 K": 6e+20}, "seebeck_coefficient_at_that_power_factor_microvolt_per_K": {"300 K": -166, "600 K": -189, "900 K": -194}, "gap_of_these_bands_eV": 2.9}, "structure": {"cell": {"a": 9.7, "c": 6.163}, "sites": [["Y", "6c", 0.1521, 0.3811, 0], ["Mg", "2a", 0, 0, 0.3305], ["Al", "2b", "1/3", "2/3", 0.4237], ["S", "2b", "1/3", "2/3", 0.7867], ["S", "6c", 0.0937, 0.5734, 0.2677], ["S", "6c", 0.1054, 0.2428, 0.5907]], "relaxed_in": "r²SCAN", "starting_structure": "a guess, made by putting other elements into another crystal's structure, and relaxing or resizing it with learned potentials"}, "ground_state": {"method": "r²SCAN", "program": "dft", "energy_above_hull_meV_per_atom": 18, "magnetic_order": "none"}, "notes_on_the_results": {"notes": ["The bands have a gap of 2.90 eV, against a gap of 2.94 eV without spin–orbit coupling.", "Within 0.3 eV of their bottom, the conduction bands have minima at a point near k = (0.33, 0.33, 0.43) (4 valleys) and at H (2 valleys, 0.05 eV higher). Here k is in the reciprocal axes of the conventional cell. Valleys with a barrier of under 15 meV between them count as one. Where two bands cross, the interpolation can make the crossing look like a valley.", "The sums count the calculated bands' states within 1.2 eV of the band edges, with BoltzTraP2's limit on the Fermi function's argument (fd._FD_XMAX) set to 60. For the second set, our script finds the mean squared velocity at each energy in bins of 0.005 meV, on up to eight randomly shifted k-meshes.", "BoltzTraP2 interpolated the bands from 368 k-points that symmetry leaves distinct, and misses further points near the edges by about 3 meV. The crystal's lattice planes lie up to 8.4 Å apart, so each k-point near a band edge was put on a line of 16 across the zone, at right angles to those planes. As a check, the sums were repeated with lines of half as many, with other random shifts. That changes the given tables of Seebeck coefficients and conductivities by 1% or less, with a coefficient's size taken as at least 86 μV/K and at most 500."]}, "run_times": {"this_property": ["r²SCAN+SOC single point with band energies, 3 runs (24 atoms, 36 k-points): from 18 s (bands at 16 k-points) to 2.3 min (bands at 81 k-points) on 16 vCPUs, summing to 3.4 min.", "r²SCAN+SOC single point with band energies, 2 runs (24 atoms, 36 k-points): 2.6 min (bands at 126 k-points) and 3.7 min (bands at 127 k-points) on 16 vCPUs (Intel Xeon).", "BoltzTraP2, band interpolation and Boltzmann transport, 2 runs (24 atoms, 46 bands): 47 s (194 irreducible k-points) and 51 s (368 irreducible k-points) on 4 vCPUs (AMD EPYC).", "BoltzTraP2, band interpolation and search for valleys (24 atoms, 46 bands, 121 irreducible k-points): 2 s on 4 vCPUs (AMD EPYC).", "Together these used 2.7 vCPU-hours."]}}